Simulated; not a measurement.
{"formula": "TlThCl5", "space_group": "Immm", "property": "relaxed structure and formation energy", "method": {"name": "r²SCAN+rVV10", "program": "our DFT code"}, "notes": ["A learned potential took the relaxation's first steps, and DFT finished it. No distortion of lower symmetry was looked for, except any that an order of spins or orbitals brings, so the crystal may be unstable against one.", "The values with spin–orbit coupling rest on a further run, with no atom moved. All the others leave it out. In our tests on ThN and ThTe, the coupling raised the formation energy by 0.01 eV per atom in our DFT code, but by 0.06 and 0.03 in VASP.", "The hull is built from a list of measured and predicted phases of these elements, in the same method. Most of those were relaxed by a learned potential and then loosely by DFT, which in a few left the potential's cell as it was.", "In our tests the cohesive energies of Th to Cm missed by up to 1 eV per atom.", "Without spin–orbit coupling, which lowers free atoms of Tl, Pb, Bi and Po, the cohesive energy is too high.", "A label such as Cl1 counts that element's sites, in the structure's order.", "The formation energy is relative to hcp Tl, fcc Th and Cl₂ molecules.", "Our list of phases has no other structure of this formula, so none was compared.", "Thorium has no stable isotope, so this crystal is radioactive.", "Without spin–orbit coupling, the gap in r²SCAN+rVV10 of a halide of Tl or Pb is typically about 10% too narrow.", "With spin–orbit coupling a gap in r²SCAN+rVV10 is usually too narrow, so it needn't be nearer the real one than the gap without."], "structure": {"cell": {"a": 5.532, "b": 8.813, "c": 11.481}, "sites": [["Tl", "2a", 0, 0, 0], ["Th", "2c", 0.5, 0.5, 0], ["Cl", "2d", 0.5, 0, 0.5], ["Cl", "4h", 0, 0.3018, 0.5], ["Cl", "4i", 0, 0, 0.2708]], "relaxed_in": "r²SCAN+rVV10", "before_relaxation": {"source": "a calculated one from the Alexandria database", "space_group": "Immm", "cell": {"a": 5.559, "b": 9.131, "c": 11.625}, "sites": [["Tl", "2a", 0, 0, 0], ["Th", "2c", 0.5, 0.5, 0], ["Cl", "2d", 0.5, 0, 0.5], ["Cl", "4h", 0, 0.293, 0.5], ["Cl", "4i", 0, 0, 0.2735]]}}, "values": {"formation_energy_eV_per_atom": -2.076, "energy_above_hull_meV_per_atom": 151, "cohesive_energy_eV_per_atom": 4.26, "band_gap_eV": 4.21, "gap_is_direct": false, "least_direct_gap_eV": 4.32, "density_g_per_cm3": 3.64, "volume_Å3_per_atom": 39.99, "magnetic_order": "none", "formation_energy_with_spin_orbit_eV_per_atom": -2.048, "band_gap_with_spin_orbit_eV": 3.99, "least_direct_gap_with_spin_orbit_eV": 4.2, "dimensions_of_bonding": 3, "is_polar": false, "nearest_neighbours_Å": {"Th–Cl": 2.63, "Tl–Cl": 3.11}, "neighbours": {"Tl": "6 Cl (2 at 3.11 and 4 at 3.27 Å)", "Th": "6 Cl (2 at 2.63, 2 at 2.66 and 2 at 2.77 Å) [ThCl₆ octahedron]", "Cl1": "2 Th at 2.77 Å (180° apart)", "Cl2": "1 Th at 2.66 Å and 2 Tl at 3.27 Å", "Cl3": "1 Th at 2.63 Å and 1 Tl at 3.11 Å"}, "lowest_mixture_of_other_formulas": [{"formula": "Tl2ThCl6", "space_group": "C2/c", "share_of_atoms": 0.643, "formation_energy_eV_per_atom": -2.025, "structure_is_by_analogy": true}, {"formula": "ThCl4", "space_group": "I4_1/a", "share_of_atoms": 0.357, "formation_energy_eV_per_atom": -2.589, "structure_is_from": "the Materials Project"}], "energy_above_that_mixture_meV_per_atom": 151}, "notes_on_the_results": {"notes": ["Through its 6 Cl, Tl shares edges with 2 Tl, and corners with 6 Th. Through its 6 Cl, Th shares corners with 6 Tl and 2 Th (Th–Cl–Th 180°).", "No moments survive from a start with parallel spins.", "The band gap is indirect, from the zone-boundary point k = (0.5, 0, 0.5) to the zone-boundary point k = (0, 0.5, 0.5). The least direct gap lies at the zone-boundary point k = (0.5, 0.5, 0.5). Here k is in the reciprocal axes of the conventional cell."], "on_the_method": {"known_error": "On compounds with a large volume per atom in our tests, it missed measured formation enthalpies by 0.06 eV per atom and volumes by 1.7% on average. Its competing phases and elements may have used any of our builds. Put on one zero, their energies agreed within 0.13 meV per atom in nine of ten, but about one magnetic run in fifty ended in another state."}}, "run_times": {"relaxation_and_ground_state": ["The learned potential PET-MAD, first guess at the structure, which DFT may not use (7 atoms): 10 s on 4 vCPUs (AMD EPYC).", "Our DFT code, r²SCAN+rVV10 single point, 2 runs (7 atoms): 8 s (24 k-points) and 19 s (32 k-points, spin-polarised) on 4 vCPUs (Intel Xeon).", "Our DFT code, r²SCAN+rVV10 relaxation (7 atoms, 32 k-points, 6 steps): 14 s on 4 vCPUs (Intel Xeon).", "Our DFT code, r²SCAN+rVV10 relaxation (7 atoms, 192 k-points, 3 steps): 9 s on 16 vCPUs (Intel Xeon).", "Our DFT code, r²SCAN+rVV10 single point with band energies, 3 runs (7 atoms, 32 k-points): from 18 s (bands at 57 k-points) to 20 s (bands at 30 k-points) on 4 vCPUs (Intel Xeon), summing to 56 s.", "Our DFT code, r²SCAN+rVV10+SOC single point with band energies, 2 runs (7 atoms, 24 k-points): 6 s (with a search for the band edges over many further k-points) and 8 s (bands at 11 k-points) on 16 vCPUs.", "Together these used 13 vCPU-minutes."]}}